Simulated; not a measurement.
{"formula": "PtGa8O8", "space_group": "Fm-3m", "property": "band gap under pressure", "method": {"name": "r²SCAN, from cells of slightly less and more volume with the shape and atoms relaxed, at 0 K", "program": "dft", "known_error": "In our tests of r²SCAN on nine mostly stiff crystals without moments, the gap's dE/d ln V was on average 1.0 eV from the measured one and its dE/dP 7 meV per GPa, though a soft crystal's error per GPa can be many times that."}, "notes": ["The slopes leave out spin–orbit coupling, which can change them.", "The remaining notes are on the crystal's structure and ground state.", "In our tests on compounds of Rh, Ir, Pd, Pt or Au with oxygen or a halogen, the gap in r²SCAN was typically 30 to 50% narrower than HSE06's, which may itself be too wide.", "With spin–orbit coupling a gap in r²SCAN is usually too narrow, so it needn't be nearer the real one than the gap without."], "structure": {"cell": {"a": 9.405}, "sites": [["Pt", "4a", 0, 0, 0], ["Ga", "8c", 0.25, 0.25, 0.25], ["Ga", "24e", 0.2573, 0, 0], ["O", "32f", 0.364, 0.364, 0.364]], "relaxed_in": "r²SCAN", "starting_structure": "a guess, made by putting other elements into another crystal's structure, and relaxing or resizing it with learned potentials"}, "values": {"gap_slope_with_pressure_meV_per_GPa": 33.0, "gap_slope_with_log_volume_eV": -5.65, "least_direct_gap_slope_with_log_volume_eV": -5.65, "hydrostatic_bulk_modulus_GPa": 171}, "ground_state": {"method": "r²SCAN", "program": "dft", "energy_above_hull_meV_per_atom": 1, "band_gap_eV": 2.21, "band_gap_with_spin_orbit_eV": 2.08, "magnetic_order": "none"}, "notes_on_the_results": {"notes": ["With 2% less and more volume (steps of 0.02 in ln V), and the shape and atoms relaxed, the pressure changes by +3.58 and −3.27 GPa, which is a bulk modulus of 171 GPa.", "The r²SCAN gap changes by +114 meV when squeezed and by −112 meV when stretched, so dE/d ln V is −5.65 eV and dE/dP is 33.0 meV per GPa.", "The gap stays direct, so the least direct gap has nearly the same slope."]}, "run_times": {"this_property": ["r²SCAN relaxation in a fixed cell, 3 runs (17 atoms, 6×6×6 k-mesh): from 7 s to 9 s (both of those: 4 steps) on 16 vCPUs (AMD EPYC), summing to 24 s.", "r²SCAN single point with band energies, 3 runs (17 atoms, 4×4×4 k-mesh, bands at 22 k-points): 9 to 11 s each on 4 vCPUs (AMD EPYC), summing to 31 s.", "Together these used 8.5 vCPU-minutes."]}}